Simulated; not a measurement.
{"formula": "Na3Y3ZrS8", "space_group": "R-3m", "property": "refractive index and optical absorption", "method": {"name": "r²SCAN by independent particles, moved to HSE06's gap, without excitons, local fields, phonons or spin–orbit coupling", "program": "dft", "known_error": "In our tests on 54 crystals with direct gaps over 1.2 eV, it missed the refractive index measured below the gap by 3% on average, while Abbe numbers were about a quarter too high, and absorption near the edge was often only half the measured."}, "notes": ["The onsets share the error of HSE06's gap. In our tests on 150 semiconductors to which it gave 1 to 4 eV, HSE06 missed the measured gap by 0.3 eV on average, and was up to about 1 eV too narrow in ionic ones.", "The remaining notes are on the crystal's structure and ground state.", "The gap in r²SCAN is typically 20 to 30% too narrow, by our tests."], "structure": {"cell": {"a": 7.848, "c": 19.983}, "sites": [["Na", "9d", 0.5, 0, 0.5], ["Y", "9e", 0.5, 0, 0], ["Zr", "3a", 0, 0, 0], ["S", "6c", 0, 0, 0.2571], ["S", "18h", 0.1583, 0.8417, 0.0729]], "relaxed_in": "r²SCAN", "starting_structure": "a calculated one from the Alexandria database"}, "values": {"refractive_index_at_long_wavelengths": 2.27, "electronic_permittivity": 5.17, "refractive_index_at_589_nm": 2.41, "refractive_index_at_589_nm_by_polarisation": {"across c": 2.48, "along c": 2.27}, "birefringence_at_long_wavelengths": 0.162, "birefringence_at_589_nm": 0.21, "abbe_number": 11, "onset_of_direct_absorption_at_1_per_μm_eV": 3.0, "onset_above_band_gap_eV": 0.2, "onset_of_direct_absorption_at_10_per_μm_eV": 3.58, "direct_absorption_at_589_nm_per_μm": 0, "efficiency_of_an_ideal_solar_cell_0.5_μm_thick_by_direct_absorption_percent": 4.5}, "ground_state": {"method": "r²SCAN", "program": "dft", "energy_above_hull_meV_per_atom": 0, "magnetic_order": "none"}, "notes_on_the_results": {"notes": ["Every transition is moved up by 0.56 eV, which makes the least direct gap 2.80 eV, as in HSE06. That is also its band gap.", "The transition across r²SCAN's least direct gap, at Γ, is weak: its Kane energy 2|p|²/m is 0.06 eV, as a mean over polarisations (0.08 across c and 0.00 along c). That is summed over the 2 transitions within about 0.03 eV of the lowest. The first transition at that point whose mean Kane energy is 1 eV or more lies 0.89 eV higher.", "Some polarisation reaches 1 per μm at 2.98 eV, and at 3.09 eV all of them do, a spread of 0.10 eV. By axis, it is first reached at 2.98 eV across c and 3.09 eV along c.", "Up to 10 eV, the mean ε₂, smoothed by 0.1 eV, has peaks of 5.7 at 4.0 eV, 4.2 at 5.5 eV and 7.8 at 6.6 eV.", "Sunlight (AM1.5G) offers 3.1 mA/cm² above the band gap of 2.80 eV, of which a film 500 nm thick on a mirror, with no reflection at its front, absorbs 2.0. With only the radiative loss of a perfect absorber with that gap, a film's efficiency would be 4.5%."]}, "run_times": {"this_property": ["HSE06 single point with band energies (15 atoms, 3×3×3 k-mesh, bands at 3 k-points): 26 s on 16 vCPUs (AMD EPYC).", "r²SCAN single point with independent-particle optics (15 atoms, 4×4×4 k-mesh, 146 bands, k·p interpolation between the k-points): 33 s on 4 vCPUs (AMD EPYC).", "r²SCAN single point with independent-particle optics (15 atoms, 4×4×4 k-mesh, 1 k-point for the optics, 46 empty bands): 12 s on 4 vCPUs (AMD EPYC).", "Together these used 9.9 vCPU-minutes."]}}